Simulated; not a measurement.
{"material": "amorphous Be₀.₆P₀.₄O₁.₆ on SiGe₃", "family": "amorphous insulators on silicon, germanium and other cubic channels", "design": {"channel": "SiGe3", "host": "Be", "guest": "P", "share": 0.4, "nitrogen": 0}, "what": "one periodic stack of amorphous Be₀.₆P₀.₄O₁.₆ and SiGe₃(001), with two interfaces", "formula": "Be33Ge64O104P22Si24", "method": "A stack is periodic, with two abrupt interfaces on SiGe₃(001), and has no native oxide, interlayer, hydrogen or fixed charge. The insulator has just enough extra anions to take the electrons of the faces' cut bonds. The channel is an unstrained, ordered cell of eight atoms, and not a random alloy. The insulator was melted and quenched between the faces by the learned potential PET-MAD, with every mass set to 25 u, under restraints that keep the channel whole, its back bonds free of anions, the anions apart and the film unpolarised. Then r²SCAN relaxed it for up to about eight steps at one k-point, with the channel's inner planes held, and lined up the two sides by the potentials at their atoms. The insulator's edges are medians over 6 cells of the glass alone, which PET-MAD quenched and r²SCAN relaxed. They are from PBE0 with 1/ε∞ of exact exchange, in one snapshot of PET-MAD's zero-point and 300 K vibrations. The channel's edges are HSE06's at r²SCAN's lattice, with the valence edge raised as spin–orbit coupling raises r²SCAN's. The code is our DFT code, but for the channel's lattice and spin–orbit shift and the glass's ε∞, which are VASP's.", "check_against_measurements": {"summary": "This method failed its check, against internal photoemission from one group on 12 channels and photoemission from seven groups on silicon. Between channels, a change in the insulator's conduction edge over the channel's valence edge was 0.68 eV off (root mean square), where 0.5 was allowed and predicting no change gives 0.70. A change of insulator was 0.69 eV off for electrons, against 0.64, and 0.87 for holes, against 0.92. Without silica, both were about twice as far off as predicting no change. Against internal photoemission, the conduction edges of insulators other than silica lay 0.5 eV too low on silicon, on average, and 0.5 eV too high on germanium. Barriers for holes were 0.7 eV too high on average, and Al₂O₃'s and HfO₂'s on silicon 0.9 to 2.3 eV too high. Nine of the alloy channels weren't compared, SiGe among them. The channel's gap, which the barrier for electrons subtracts, is unchecked, as are the density, the permittivity and the bonds.", "properties": {}}, "caveats": ["The potential feels no long-range field, and it sets where the ions near the interface end up, and so the interface's dipole. Melting eight pairs again in r²SCAN moved their mean barriers by up to 0.7 eV, and the standard errors leave that out.", "A stack has a gap if r²SCAN gives it over 0.3 eV at its one k-point. The others are averaged in, and the mean is unsound if they are the majority.", "By our own rule, a cell is partly crystallised if its cations' strongest Bragg peak is over half a perfect crystal's. Glassy ones have 0.15 to 0.4 of it, and some lie between.", "The hybrid's gaps of these glasses can miss those of real films by about 2 eV either way. Silica's is 9.9 eV against a measured 8.9 (Afanas'ev and Stesmans, 2000)."], "this_stack": {"electron_barrier_ev": 5.282, "hole_barrier_ev": 3.392, "r2scan_gap_at_one_k_point_ev": 0.499}, "mean_of_all_stacks": {"electron_barrier_ev": 4.428, "hole_barrier_ev": 4.246, "percent_with_a_gap": 80.0}, "partly_crystallised": false, "strongest_bragg_peak_of_the_cations": 0.208, "mean_atom_of_the_channel_faces": {"bonds_to_insulator_anions": 1.938, "bonds_to_insulator_cations": 0.062, "bonds_along_the_face": 0.0, "share_with_under_four_bonds": 0.062}, "largest_force_left_ev_angstrom": 0.131, "quench_ps": 14.1, "structure_from_learned_potential": {"lattice_angstrom": [[11.229, 0.0, 0.0], [0.0, 11.229, 0.0], [0.0, 0.0, 31.833]], "sites_fractional": [["Ge", 0.9903, 0.9978, 0.4379], ["Ge", 0.281, 0.3166, 0.4441], ["Ge", 0.9919, 0.4889, 0.4335], ["Ge", 0.272, 0.7794, 0.4434], ["Ge", 0.4941, 0.9852, 0.4376], ["Ge", 0.7798, 0.2813, 0.432], ["Ge", 0.503, 0.5104, 0.429], ["Ge", 0.7116, 0.7216, 0.4594], ["Ge", 0.3703, 0.1373, 0.4021], ["Ge", 0.3713, 0.6426, 0.3927], ["Ge", 0.878, 0.1261, 0.3922], ["Ge", 0.8616, 0.6394, 0.4009], ["Si", 0.1372, 0.3873, 0.392], ["Si", 0.1283, 0.8795, 0.3971], ["Si", 0.6324, 0.3832, 0.3904], ["Si", 0.6395, 0.8673, 0.3991], ["Si", 0.2499, 0.0058, 0.3552], ["Si", 0.2555, 0.5095, 0.3507], ["Si", 0.7481, 0.9981, 0.3536], ["Si", 0.7574, 0.5078, 0.3519], ["Ge", 0.009, 0.2547, 0.3521], ["Ge", 0.0014, 0.7512, 0.3553], ["Ge", 0.5011, 0.2502, 0.3538], ["Ge", 0.5084, 0.7595, 0.3523], ["Ge", 0.1264, 0.1236, 0.3087], ["Ge", 0.3736, 0.3764, 0.3087], ["Ge", 0.1264, 0.6236, 0.3087], ["Ge", 0.3736, 0.8764, 0.3087], ["Ge", 0.6264, 0.1236, 0.3087], ["Ge", 0.8736, 0.3764, 0.3087], ["Ge", 0.6264, 0.6236, 0.3087], ["Ge", 0.8736, 0.8764, 0.3087], ["Ge", 0.0014, 0.9986, 0.2636], ["Ge", 0.2486, 0.2514, 0.2636], ["Ge", 0.0014, 0.4986, 0.2636], ["Ge", 0.2486, 0.7514, 0.2636], ["Ge", 0.5014, 0.9986, 0.2636], ["Ge", 0.7486, 0.2514, 0.2636], ["Ge", 0.5014, 0.4986, 0.2636], ["Ge", 0.7486, 0.7514, 0.2636], ["Ge", 0.3736, 0.1236, 0.2195], ["Ge", 0.3736, 0.6236, 0.2195], ["Ge", 0.8736, 0.1236, 0.2195], ["Ge", 0.8736, 0.6236, 0.2195], ["Si", 0.1264, 0.3764, 0.2195], ["Si", 0.1264, 0.8764, 0.2195], ["Si", 0.6264, 0.3764, 0.2195], ["Si", 0.6264, 0.8764, 0.2195], ["Si", 0.2486, 0.9986, 0.1764], ["Si", 0.2486, 0.4986, 0.1764], ["Si", 0.7486, 0.9986, 0.1764], ["Si", 0.7486, 0.4986, 0.1764], ["Ge", 0.0014, 0.2514, 0.1764], ["Ge", 0.0014, 0.7514, 0.1764], ["Ge", 0.5014, 0.2514, 0.1764], ["Ge", 0.5014, 0.7514, 0.1764], ["Ge", 0.1264, 0.1236, 0.1323], ["Ge", 0.3736, 0.3764, 0.1323], ["Ge", 0.1264, 0.6236, 0.1323], ["Ge", 0.3736, 0.8764, 0.1323], ["Ge", 0.6264, 0.1236, 0.1323], ["Ge", 0.8736, 0.3764, 0.1323], ["Ge", 0.6264, 0.6236, 0.1323], ["Ge", 0.8736, 0.8764, 0.1323], ["Ge", 0.0109, 0.9919, 0.0849], ["Ge", 0.2471, 0.2501, 0.0856], ["Ge", 0.0007, 0.4993, 0.0836], ["Ge", 0.2564, 0.7431, 0.0881], ["Ge", 0.4989, 0.9956, 0.0868], ["Ge", 0.7564, 0.2437, 0.084], ["Ge", 0.511, 0.4924, 0.0871], ["Ge", 0.7562, 0.7409, 0.0881], ["Ge", 0.3686, 0.1172, 0.0418], ["Ge", 0.3775, 0.6123, 0.0456], ["Ge", 0.8856, 0.1114, 0.038], ["Ge", 0.8621, 0.6135, 0.0367], ["Si", 0.1291, 0.3759, 0.0391], ["Si", 0.1442, 0.8657, 0.0426], ["Si", 0.639, 0.3771, 0.0401], ["Si", 0.6223, 0.8563, 0.049], ["Si", 0.2384, 0.0036, 0.9959], ["Si", 0.2866, 0.4705, 0.0007], ["Si", 0.7398, 0.9757, 0.0079], ["Si", 0.7643, 0.4688, 0.9865], ["Ge", 0.991, 0.2669, 0.992], ["Ge", 0.0108, 0.7415, 0.0008], ["Ge", 0.487, 0.2662, 0.004], ["Ge", 0.5203, 0.7144, 0.0018], ["Be", 0.6904, 0.8826, 0.5808], ["O", 0.8595, 0.6471, 0.8001], ["Be", 0.5393, 0.6267, 0.8523], ["O", 0.3473, 0.0301, 0.8525], ["O", 0.5297, 0.4164, 0.907], ["Be", 0.7843, 0.4662, 0.8907], ["O", 0.416, 0.8375, 0.6256], ["O", 0.5049, 0.5395, 0.7145], ["O", 0.1372, 0.7465, 0.5602], ["Be", 0.0273, 0.3522, 0.8043], ["P", 0.1645, 0.9297, 0.7221], ["Be", 0.5412, 0.7471, 0.633], ["Be", 0.591, 0.5388, 0.9309], ["O", 0.2693, 0.5454, 0.9556], ["Be", 0.2727, 0.821, 0.7979], ["O", 0.2481, 0.9224, 0.685], ["O", 0.7704, 0.6002, 0.629], ["O", 0.754, 0.0585, 0.8403], ["O", 0.2221, 0.527, 0.5374], ["O", 0.0401, 0.6149, 0.6117], ["Be", 0.9285, 0.8696, 0.6869], ["O", 0.4029, 0.8493, 0.8082], ["O", 0.5728, 0.7944, 0.581], ["O", 0.3739, 0.3653, 0.986], ["O", 0.3771, 0.7203, 0.6959], ["O", 0.8983, 0.4055, 0.7946], ["Be", 0.8417, 0.945, 0.5139], ["O", 0.8041, 0.8065, 0.6018], ["O", 0.8767, 0.3765, 0.985], ["Be", 0.0337, 0.4897, 0.63], ["P", 0.436, 0.8248, 0.5773], ["P", 0.1356, 0.4453, 0.5161], ["O", 0.42, 0.9433, 0.5542], ["P", 0.7753, 0.7286, 0.6435], ["O", 0.6571, 0.1513, 0.5458], ["O", 0.3803, 0.8901, 0.4604], ["P", 0.1583, 0.0555, 0.5074], ["O", 0.4393, 0.8556, 0.8859], ["O", 0.5417, 0.2252, 0.9526], ["P", 0.0506, 0.2149, 0.895], ["Be", 0.1937, 0.4913, 0.7765], ["O", 0.2597, 0.3356, 0.7119], ["Be", 0.824, 0.3697, 0.7583], ["O", 0.7253, 0.2309, 0.4809], ["O", 0.1421, 0.0599, 0.8137], ["O", 0.1176, 0.5172, 0.8978], ["O", 0.1996, 0.3394, 0.4922], ["O", 0.1222, 0.0582, 0.973], ["P", 0.6019, 0.2781, 0.7511], ["O", 0.7261, 0.386, 0.6594], ["Be", 0.93, 0.3722, 0.5693], ["Be", 0.3098, 0.8088, 0.6628], ["P", 0.8047, 0.0431, 0.6371], ["O", 0.2342, 0.696, 0.4851], ["Be", 0.4908, 0.7504, 0.913], ["O", 0.296, 0.4143, 0.861], ["O", 0.825, 0.7238, 0.9189], ["O", 0.4169, 0.5903, 0.8329], ["O", 0.1102, 0.4677, 0.8123], ["P", 0.2144, 0.4528, 0.6952], ["O", 0.0489, 0.2773, 0.9388], ["O", 0.072, 0.3103, 0.8614], ["O", 0.734, 0.4877, 0.9365], ["O", 0.9526, 0.9061, 0.5455], ["O", 0.6519, 0.6409, 0.8279], ["O", 0.5028, 0.3888, 0.8289], ["Be", 0.8048, 0.4704, 0.6323], ["Be", 0.6374, 0.1332, 0.8329], ["Be", 0.8927, 0.5246, 0.8204], ["O", 0.0475, 0.3851, 0.545], ["P", 0.4363, 0.9321, 0.844], ["P", 0.4287, 0.6026, 0.6815], ["O", 0.4684, 0.7978, 0.9576], ["O", 0.5368, 0.0133, 0.9287], ["O", 0.524, 0.0358, 0.4897], ["O", 0.895, 0.3737, 0.4499], ["O", 0.6559, 0.7743, 0.6585], ["Be", 0.6186, 0.5388, 0.7396], ["O", 0.7315, 0.1273, 0.9227], ["O", 0.9748, 0.8467, 0.9592], ["O", 0.1493, 0.0677, 0.7351], ["O", 0.3044, 0.9703, 0.951], ["Be", 0.0755, 0.8479, 0.5355], ["O", 0.7972, 0.1818, 0.6493], ["O", 0.0322, 0.8395, 0.6194], ["Be", 0.9642, 0.0553, 0.5576], ["O", 0.4744, 0.2966, 0.7428], ["O", 0.2102, 0.7179, 0.9123], ["O", 0.3221, 0.5135, 0.6708], ["O", 0.173, 0.5328, 0.7313], ["O", 0.8596, 0.9375, 0.8989], ["P", 0.1615, 0.1457, 0.7772], ["Be", 0.9238, 0.8807, 0.5938], ["P", 0.162, 0.5963, 0.9313], ["O", 0.1532, 0.9208, 0.8873], ["O", 0.8184, 0.3119, 0.5487], ["O", 0.9088, 0.0366, 0.6045], ["O", 0.0651, 0.6247, 0.964], ["O", 0.7127, 0.9274, 0.5331], ["O", 0.6745, 0.4012, 0.7533], ["P", 0.1091, 0.7305, 0.6095], ["Be", 0.2521, 0.671, 0.5337], ["O", 0.692, 0.0027, 0.616], ["Be", 0.6979, 0.9422, 0.8246], ["Be", 0.6235, 0.0289, 0.5249], ["O", 0.1508, 0.9184, 0.5039], ["P", 0.769, 0.2034, 0.527], ["O", 0.6408, 0.1975, 0.7858], ["P", 0.5803, 0.3482, 0.8703], ["O", 0.8682, 0.1064, 0.5234], ["Be", 0.1751, 0.0201, 0.9278], ["O", 0.2104, 0.8607, 0.7594], ["O", 0.7313, 0.8312, 0.7987], ["O", 0.286, 0.1981, 0.7774], ["P", 0.3812, 0.4604, 0.8285], ["Be", 0.4307, 0.925, 0.9353], ["O", 0.9212, 0.4215, 0.6135], ["Be", 0.8193, 0.0712, 0.8841], ["O", 0.4942, 0.6165, 0.6401], ["O", 0.599, 0.6014, 0.4593], ["O", 0.1642, 0.1314, 0.895], ["O", 0.8457, 0.9789, 0.6759], ["O", 0.6867, 0.6506, 0.7515], ["O", 0.5895, 0.5873, 0.9798], ["O", 0.6517, 0.2217, 0.707], ["O", 0.8826, 0.5363, 0.8696], ["O", 0.0945, 0.1, 0.5464], ["O", 0.8572, 0.3005, 0.7163], ["Be", 0.2083, 0.0446, 0.8555], ["O", 0.2892, 0.0902, 0.5041], ["O", 0.04, 0.8872, 0.7119], ["P", 0.8559, 0.8489, 0.9334], ["O", 0.0917, 0.1008, 0.4663], ["O", 0.3703, 0.7256, 0.5554], ["O", 0.7078, 0.3881, 0.8613], ["O", 0.4072, 0.4061, 0.4554], ["O", 0.5709, 0.2141, 0.8669], ["O", 0.5512, 0.6412, 0.8998], ["O", 0.1179, 0.4367, 0.6625], ["O", 0.0148, 0.7428, 0.8754], ["O", 0.8736, 0.7475, 0.6754], ["O", 0.9392, 0.1487, 0.8858], ["Be", 0.3369, 0.3069, 0.7523], ["Be", 0.9069, 0.6611, 0.8855], ["P", 0.7331, 0.695, 0.7944], ["O", 0.8817, 0.9232, 0.4665], ["P", 0.6154, 0.1107, 0.9449], ["P", 0.7624, 0.2765, 0.6835], ["O", 0.2007, 0.763, 0.8343], ["O", 0.2198, 0.7291, 0.6351], ["O", 0.5596, 0.9838, 0.8332], ["O", 0.6456, 0.0793, 0.9928], ["Be", 0.1539, 0.4316, 0.8583], ["O", 0.0633, 0.5198, 0.4824], ["Be", 0.3958, 0.9985, 0.5109], ["O", 0.3284, 0.4407, 0.7838], ["O", 0.0661, 0.2419, 0.776], ["O", 0.7607, 0.8852, 0.9675], ["P", 0.1396, 0.7892, 0.8749]]}, "structure_after_r2scan": {"lattice_angstrom": [[11.229, 0.0, 0.0], [0.0, 11.229, 0.0], [0.0, 0.0, 31.833]], "sites_fractional": [["Ge", 0.9834, 0.996, 0.4408], ["Ge", 0.272, 0.3178, 0.4481], ["Ge", 0.9828, 0.4893, 0.4364], ["Ge", 0.2636, 0.7721, 0.4439], ["Ge", 0.4851, 0.9797, 0.4419], ["Ge", 0.7742, 0.2798, 0.4333], ["Ge", 0.498, 0.5042, 0.4329], ["Ge", 0.7008, 0.7114, 0.467], ["Ge", 0.3674, 0.1359, 0.4032], ["Ge", 0.3687, 0.6367, 0.3944], ["Ge", 0.8745, 0.1248, 0.3936], ["Ge", 0.8538, 0.6434, 0.4015], ["Si", 0.1311, 0.3878, 0.3936], ["Si", 0.1222, 0.8783, 0.3987], ["Si", 0.628, 0.3824, 0.3918], ["Si", 0.638, 0.8645, 0.4012], ["Si", 0.2473, 0.0038, 0.3566], ["Si", 0.2532, 0.5061, 0.3517], ["Si", 0.7451, 0.9956, 0.3545], ["Si", 0.7551, 0.5066, 0.3532], ["Ge", 0.0065, 0.2532, 0.3533], ["Ge", 0.9988, 0.7494, 0.3556], ["Ge", 0.4987, 0.249, 0.3544], ["Ge", 0.5064, 0.7575, 0.354], ["Ge", 0.1264, 0.1236, 0.3087], ["Ge", 0.3736, 0.3764, 0.3087], ["Ge", 0.1264, 0.6236, 0.3087], ["Ge", 0.3736, 0.8764, 0.3087], ["Ge", 0.6264, 0.1236, 0.3087], ["Ge", 0.8736, 0.3764, 0.3087], ["Ge", 0.6264, 0.6236, 0.3087], ["Ge", 0.8736, 0.8764, 0.3087], ["Ge", 0.0014, 0.9986, 0.2636], ["Ge", 0.2486, 0.2514, 0.2636], ["Ge", 0.0014, 0.4986, 0.2636], ["Ge", 0.2486, 0.7514, 0.2636], ["Ge", 0.5014, 0.9986, 0.2636], ["Ge", 0.7486, 0.2514, 0.2636], ["Ge", 0.5014, 0.4986, 0.2636], ["Ge", 0.7486, 0.7514, 0.2636], ["Ge", 0.3736, 0.1236, 0.2195], ["Ge", 0.3736, 0.6236, 0.2195], ["Ge", 0.8736, 0.1236, 0.2195], ["Ge", 0.8736, 0.6236, 0.2195], ["Si", 0.1264, 0.3764, 0.2195], ["Si", 0.1264, 0.8764, 0.2195], ["Si", 0.6264, 0.3764, 0.2195], ["Si", 0.6264, 0.8764, 0.2195], ["Si", 0.2486, 0.9986, 0.1764], ["Si", 0.2486, 0.4986, 0.1764], ["Si", 0.7486, 0.9986, 0.1764], ["Si", 0.7486, 0.4986, 0.1764], ["Ge", 0.0014, 0.2514, 0.1764], ["Ge", 0.0014, 0.7514, 0.1764], ["Ge", 0.5014, 0.2514, 0.1764], ["Ge", 0.5014, 0.7514, 0.1764], ["Ge", 0.1264, 0.1236, 0.1323], ["Ge", 0.3736, 0.3764, 0.1323], ["Ge", 0.1264, 0.6236, 0.1323], ["Ge", 0.3736, 0.8764, 0.1323], ["Ge", 0.6264, 0.1236, 0.1323], ["Ge", 0.8736, 0.3764, 0.1323], ["Ge", 0.6264, 0.6236, 0.1323], ["Ge", 0.8736, 0.8764, 0.1323], ["Ge", 0.0072, 0.9947, 0.0854], ["Ge", 0.2453, 0.2515, 0.0862], ["Ge", 0.9963, 0.5026, 0.084], ["Ge", 0.2523, 0.7461, 0.089], ["Ge", 0.496, 0.9977, 0.0875], ["Ge", 0.7538, 0.2452, 0.0843], ["Ge", 0.5062, 0.4975, 0.0872], ["Ge", 0.753, 0.7427, 0.0886], ["Ge", 0.3651, 0.1175, 0.0418], ["Ge", 0.3703, 0.6179, 0.0451], ["Ge", 0.8799, 0.1106, 0.0375], ["Ge", 0.8549, 0.616, 0.0363], ["Si", 0.1227, 0.3768, 0.0404], ["Si", 0.1391, 0.8677, 0.0434], ["Si", 0.6339, 0.3804, 0.0413], ["Si", 0.6165, 0.8568, 0.05], ["Si", 0.2313, 0.0046, 0.9972], ["Si", 0.2773, 0.4722, 0.0021], ["Si", 0.7309, 0.978, 0.0089], ["Si", 0.7564, 0.4688, 0.9872], ["Ge", 0.9839, 0.2681, 0.9948], ["Ge", 0.0024, 0.7468, 0.0031], ["Ge", 0.4823, 0.2696, 0.0067], ["Ge", 0.513, 0.72, 0.0014], ["Be", 0.673, 0.8854, 0.5834], ["O", 0.8403, 0.6573, 0.7985], ["Be", 0.5285, 0.6348, 0.8525], ["O", 0.3343, 0.0366, 0.8543], ["O", 0.5107, 0.4179, 0.9093], ["Be", 0.7661, 0.4742, 0.8897], ["O", 0.3966, 0.84, 0.6301], ["O", 0.4781, 0.539, 0.7172], ["O", 0.1182, 0.746, 0.562], ["Be", 0.0023, 0.3631, 0.7989], ["P", 0.1393, 0.9306, 0.7257], ["Be", 0.5214, 0.7501, 0.6363], ["Be", 0.5732, 0.5396, 0.932], ["O", 0.255, 0.5404, 0.9562], ["Be", 0.2568, 0.8233, 0.7994], ["O", 0.2222, 0.9194, 0.6887], ["O", 0.7521, 0.603, 0.6328], ["O", 0.7411, 0.0646, 0.8422], ["O", 0.2089, 0.5303, 0.5411], ["O", 0.0205, 0.615, 0.614], ["Be", 0.9011, 0.8759, 0.6915], ["O", 0.386, 0.8605, 0.8076], ["O", 0.5527, 0.8015, 0.5844], ["O", 0.369, 0.3691, 0.9899], ["O", 0.3508, 0.7187, 0.6991], ["O", 0.8741, 0.4151, 0.7928], ["Be", 0.8301, 0.9456, 0.5164], ["O", 0.7857, 0.8085, 0.605], ["O", 0.8671, 0.3754, 0.988], ["Be", 0.0128, 0.4888, 0.6308], ["P", 0.4164, 0.8338, 0.5815], ["P", 0.1236, 0.4478, 0.5195], ["O", 0.3997, 0.9567, 0.5616], ["P", 0.756, 0.7318, 0.6466], ["O", 0.6462, 0.1544, 0.5476], ["O", 0.3744, 0.8783, 0.4586], ["P", 0.1451, 0.0585, 0.5107], ["O", 0.4306, 0.8619, 0.8854], ["O", 0.5388, 0.2326, 0.9553], ["P", 0.0413, 0.2184, 0.8981], ["Be", 0.172, 0.4953, 0.7769], ["O", 0.2383, 0.3361, 0.7136], ["Be", 0.7966, 0.3769, 0.7574], ["O", 0.7147, 0.2277, 0.4815], ["O", 0.121, 0.068, 0.8171], ["O", 0.0917, 0.5207, 0.9011], ["O", 0.1884, 0.3421, 0.4958], ["O", 0.1134, 0.0595, 0.9758], ["P", 0.5801, 0.2802, 0.7522], ["O", 0.7005, 0.3884, 0.6593], ["Be", 0.9141, 0.3746, 0.5707], ["Be", 0.286, 0.8081, 0.6657], ["P", 0.7841, 0.0453, 0.6387], ["O", 0.2214, 0.6961, 0.487], ["Be", 0.4804, 0.7553, 0.9127], ["O", 0.274, 0.4402, 0.8627], ["O", 0.8172, 0.7246, 0.9212], ["O", 0.4129, 0.5944, 0.8298], ["O", 0.0865, 0.4709, 0.8125], ["P", 0.192, 0.4514, 0.6956], ["O", 0.0437, 0.2786, 0.9426], ["O", 0.0627, 0.3135, 0.8656], ["O", 0.7226, 0.4868, 0.9375], ["O", 0.9386, 0.9083, 0.5486], ["O", 0.6412, 0.6738, 0.8323], ["O", 0.4736, 0.3835, 0.8314], ["Be", 0.7828, 0.4724, 0.6331], ["Be", 0.6242, 0.1396, 0.8343], ["Be", 0.8712, 0.5345, 0.8187], ["O", 0.0352, 0.388, 0.5484], ["P", 0.4233, 0.9401, 0.8435], ["P", 0.4045, 0.6028, 0.6837], ["O", 0.4621, 0.8045, 0.9574], ["O", 0.5237, 0.0227, 0.9293], ["O", 0.5081, 0.034, 0.4946], ["O", 0.8859, 0.3745, 0.4526], ["O", 0.6361, 0.7769, 0.6615], ["Be", 0.5931, 0.5417, 0.7413], ["O", 0.7238, 0.1289, 0.9253], ["O", 0.9656, 0.8504, 0.9611], ["O", 0.132, 0.0697, 0.7385], ["O", 0.2958, 0.9721, 0.9523], ["Be", 0.0611, 0.8505, 0.5378], ["O", 0.7731, 0.1842, 0.6502], ["O", 0.014, 0.8387, 0.6219], ["Be", 0.9503, 0.0567, 0.5606], ["O", 0.4516, 0.2946, 0.7456], ["O", 0.1945, 0.7178, 0.9155], ["O", 0.2995, 0.5135, 0.6717], ["O", 0.1482, 0.532, 0.7315], ["O", 0.8492, 0.9394, 0.9005], ["P", 0.1389, 0.1509, 0.7796], ["Be", 0.9065, 0.8813, 0.5966], ["P", 0.146, 0.5962, 0.9338], ["O", 0.1416, 0.9216, 0.8904], ["O", 0.8053, 0.3151, 0.5488], ["O", 0.891, 0.0379, 0.6075], ["O", 0.0571, 0.6247, 0.9694], ["O", 0.7005, 0.9285, 0.5355], ["O", 0.6495, 0.4054, 0.7545], ["P", 0.0898, 0.73, 0.6112], ["Be", 0.2362, 0.6756, 0.5361], ["O", 0.6723, 0.0043, 0.6173], ["Be", 0.6857, 0.9532, 0.8219], ["Be", 0.6141, 0.0313, 0.5275], ["O", 0.1396, 0.9216, 0.5074], ["P", 0.7578, 0.2048, 0.5279], ["O", 0.6242, 0.2024, 0.7871], ["P", 0.5596, 0.3543, 0.8714], ["O", 0.8565, 0.1077, 0.5258], ["Be", 0.1644, 0.0213, 0.9294], ["O", 0.1818, 0.8614, 0.7636], ["O", 0.7193, 0.8464, 0.7939], ["O", 0.2615, 0.2068, 0.7813], ["P", 0.3619, 0.4693, 0.8287], ["Be", 0.4214, 0.9308, 0.9347], ["O", 0.8992, 0.423, 0.6148], ["Be", 0.8093, 0.0742, 0.8854], ["O", 0.4736, 0.6199, 0.6433], ["O", 0.5892, 0.5948, 0.465], ["O", 0.1539, 0.1334, 0.8978], ["O", 0.8203, 0.9843, 0.6787], ["O", 0.6574, 0.6545, 0.7545], ["O", 0.5749, 0.5884, 0.9806], ["O", 0.628, 0.2251, 0.7079], ["O", 0.8638, 0.5437, 0.8682], ["O", 0.0811, 0.1013, 0.5499], ["O", 0.8318, 0.3054, 0.7166], ["Be", 0.196, 0.0538, 0.8568], ["O", 0.2752, 0.097, 0.5077], ["O", 0.0124, 0.8957, 0.7164], ["P", 0.8469, 0.8507, 0.9348], ["O", 0.0793, 0.1032, 0.4696], ["O", 0.35, 0.7381, 0.5583], ["O", 0.6813, 0.4064, 0.86], ["O", 0.3995, 0.4041, 0.4599], ["O", 0.5625, 0.2198, 0.8697], ["O", 0.5333, 0.6409, 0.9007], ["O", 0.0968, 0.4327, 0.6629], ["O", 0.0034, 0.7459, 0.876], ["O", 0.8519, 0.7526, 0.6793], ["O", 0.929, 0.1518, 0.8908], ["Be", 0.315, 0.3107, 0.7542], ["Be", 0.8938, 0.6657, 0.8853], ["P", 0.7152, 0.7096, 0.7938], ["O", 0.8737, 0.9236, 0.4695], ["P", 0.6061, 0.1153, 0.9464], ["P", 0.7377, 0.2798, 0.6835], ["O", 0.196, 0.7627, 0.8379], ["O", 0.2009, 0.7284, 0.6367], ["O", 0.5458, 0.9925, 0.8327], ["O", 0.6328, 0.078, 0.9942], ["Be", 0.1306, 0.4388, 0.8591], ["O", 0.0509, 0.5213, 0.4857], ["Be", 0.386, 0.0223, 0.5202], ["O", 0.3062, 0.4456, 0.7849], ["O", 0.0406, 0.2441, 0.777], ["O", 0.7517, 0.8864, 0.969], ["P", 0.1287, 0.7912, 0.8771]]}, "definitions": "The barrier for holes is the channel's valence edge less the insulator's, and that for electrons is the insulator's conduction edge less the channel's. By our own rule, the glass's valence edge passes over one filled level for every 20 anions, which in oxides usually puts it 0.2 to 0.7 eV under the highest, and with nitrogen can put it further. Its conduction edge passes over up to as many empty levels that are spread over fewer than ten atoms.", "run_times": ["r²SCAN and HSE06 on the channel's crystal in our DFT code (8 atoms): 227 s on 16 vCPUs (AMD EPYC).", "melt, quench and vibrations of the glass with PET-MAD, 6 runs (130 atoms): 2,276 to 2,643 s each on 4 vCPUs (Intel Xeon).", "r²SCAN relaxation of the glass in our DFT code, 6 runs (130 atoms): 268 to 477 s each on 16 vCPUs (Intel Xeon).", "levels of the glass in our DFT code, once with HSE06 and twice with dielectric-dependent PBE0, 6 runs (130 atoms): 238 to 381 s each on 16 vCPUs (AMD EPYC, Intel Xeon).", "melt and quench of the insulator on the channel with PET-MAD, 10 runs (247 atoms): 961 to 1,421 s each on 16 vCPUs (AMD EPYC, Intel Xeon).", "r²SCAN relaxation of the stack in our DFT code, 10 runs (247 atoms): 267 to 644 s each on 16 vCPUs (Intel Xeon)."]}